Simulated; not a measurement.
{"formula": "Ge2O3(SO4)", "space_group": "Pmn2_1", "property": "piezoelectric response", "method": {"name": "r²SCAN+rVV10, from the Berry phases and stresses of strained cells, the Born charges and the vibrations at Γ, at 0 K, with the response to a field in r²SCAN", "program": "dft", "known_error": "In our tests of r²SCAN on three crystals like wurtzite, d₃₃ was 2 to 20% from the measured one, and a soft crystal's coefficients, or those whose electrons' and atoms' parts largely cancel, can be much further off."}, "notes": ["The coefficients are the independent ones of one domain, in Voigt's notation, with x along a and y in the plane of a and b. e is for a held strain, and d for a free crystal. Both change sign in the inverted crystal.", "The remaining notes are on the crystal's structure and ground state.", "The gap in r²SCAN+rVV10 is typically 20 to 30% too narrow, by our tests."], "caution": "Some of these results are doubtful; see the notes after them.", "structure": {"cell": {"a": 9.818, "b": 5.628, "c": 5.082}, "sites": [["Ge", "4b", 0.1564, 0.0608, 0], ["S", "2a", 0, 0.3915, 0.3102], ["O", "2a", 0, 0.193, 0.4874], ["O", "2a", 0, 0.6265, 0.4088], ["O", "2a", 0, 0.9258, 0.9419], ["O", "4b", 0.1246, 0.36, 0.1179], ["O", "4b", 0.2436, 0.8901, 0.2272]], "relaxed_in": "r²SCAN+rVV10", "starting_structure": "a calculated one from the Open Quantum Materials Database"}, "values": {"largest_longitudinal_e_C_per_m2": 0.4, "largest_longitudinal_d_pC_per_N": 10.5, "largest_shear_d_pC_per_N": 16.5, "size_of_hydrostatic_d_pC_per_N": null, "largest_longitudinal_g_mV_m_per_N": 183, "largest_thickness_coupling_k2_percent": 4.4, "largest_shear_thickness_coupling_k2_percent": 4.9, "largest_clamped_film_e31f_C_per_m2": 0.38, "largest_harvesting_figure_GPa": 2.6, "e_C_per_m2": {"e15": 0.27, "e24": 0.09, "e31": -0.06, "e32": -0.01, "e33": 0.4}, "d_pC_per_N": {"d15": 9.3, "d24": 16.5, "d31": -4.5, "d32": -4.1, "d33": 10.5}, "elastic_constants_GPa": {"C11": 126, "C12": 8.0, "C13": 51.4, "C22": 14.1, "C23": 7.5, "C33": 62.7, "C44": 5.7, "C55": 28.6, "C66": 9.3}}, "ground_state": {"method": "r²SCAN+rVV10", "program": "dft", "energy_above_hull_meV_per_atom": 106, "magnetic_order": "none"}, "notes_on_the_results": {"notes": ["The longitudinal e is largest in size along c, at +0.40 C/m². Of that, +0.16 comes from the electrons with the atoms held, and +0.24 from the atoms' shifts, to which the vibration at 141 cm⁻¹ (53% O, 33% Ge and 13% S, by kinetic energy) gives +0.27.", "A plate's most nearly longitudinal thickness vibration has a coupling k² of up to 4.4%, with the plate's normal along c. Along it, the static permittivity with the cell held is 6.1, and the stiffness against stretching is 63 GPa. A shear thickness vibration's k² is up to 4.9%, with the normal along b. Its motion is along (x, y, z) = (0.00, 0.00, 1.00), with an e of 0.09 C/m² in size and a stiffness at zero field of 5.7 GPa. The static permittivity along that normal is 3.4.", "In a film that its substrate holds in the plane, the transverse coefficient e₃₁,f, which is the charge on its faces for a stretch in the plane, is up to 0.38 C/m² in size, with the film's normal along c. With that normal, e₃₁,f is −0.38 C/m² for a stretch along (x, y, z) = (1.00, 0.00, 0.00), against −0.06 for one across that. Of the −0.38, +0.08 comes from the electrons with the atoms held, and −0.46 from the atoms' shifts, to which the vibration at 260 cm⁻¹ (67% O and 32% Ge, by kinetic energy) gives −0.29. The harvesting figure e₃₁,f²/ε is up to 2.6 GPa, with the normal along c, where the film's relative permittivity is 6.4.", "In size, the largest longitudinal d is 10.5 pC/N, along c. The largest voltage coefficient g of a plate with electrodes on its faces, which is d over the free crystal's permittivity, both along its normal, is 183 mV m/N, along (x, y, z) = (0.00, 0.54, 0.84). The largest shear coefficient of any cut is 16.5 pC/N in size, with the field along b, and the shear in a plane that contains the field. The hydrostatic coefficient is too unsure to count as a result, since a small error in the forces would change it by more than a quarter. For a field along the polar axis, in whichever sense gives the larger result, the least of the three principal strain coefficients is −4.5 pC/N.", "Those oversensitive figures came out as follows: the hydrostatic coefficient 2.0 pC/N.", "The remaining notes are on the crystal's structure and ground state.", "The crystal's relaxation moved far from the starting structure."]}, "run_times": {"this_property": ["r²SCAN+rVV10 finite-difference Γ-point phonons with their ground state (20 atoms, 36 k-points): 98 s on 16 vCPUs (AMD EPYC).", "r²SCAN DFPT permittivity and Born charges with their ground state (20 atoms, 36 k-points, further k-points of its own for the field's response): 16 s on 16 vCPUs (AMD EPYC).", "r²SCAN+rVV10 single point with Berry-phase polarisation (20 atoms, 75 k-points): 17 s on 4 vCPUs (AMD EPYC).", "r²SCAN+rVV10 single point with Berry-phase polarisation, 6 runs (20 atoms, 75 k-points): 8 to 12 s each on 16 vCPUs, summing to 55 s.", "Together these used 46 vCPU-minutes."]}}